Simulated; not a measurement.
{"formula": "Sr2Ru2Ge2C", "space_group": "C2/m", "property": "relaxed structure and formation energy", "method": {"name": "r²SCAN", "program": "dft", "known_error": "On alloys and other crystals with few anions or none in our tests, it missed measured formation enthalpies by 0.05 eV per atom and volumes by 1.5% on average. Its competing phases and elements may have used one too. Put on one zero, their energies agreed within 0.13 meV per atom in nine of ten, but about one magnetic run in fifty ended in another state."}, "notes": ["A learned potential took the relaxation's first steps, and DFT finished it. No distortion of lower symmetry was looked for, except any that an order of spins or orbitals brings, so the crystal may be unstable against one.", "The hull is built from a list of measured and predicted phases of these elements, in the same method. Most of those were relaxed by a learned potential and then loosely by DFT, which in a few left the potential's cell as it was.", "In our tests the cohesive energies of 22 transition metals missed by 0.4 eV per atom on average, and a compound carries its elements' errors in proportion.", "The states at the Fermi level are averaged over about 0.1 eV.", "Our list of phases has no other structure of this formula, so none was compared."], "structure": {"cell": {"a": 11.395, "b": 4.23, "c": 7.451, "beta": 127.21}, "sites": [["Sr", "4i", 0.4392, 0, 0.6948], ["Ru", "4i", 0.189, 0, 0.0796], ["Ge", "4i", 0.1831, 0, 0.7434], ["C", "2a", 0, 0, 0]], "relaxed_in": "r²SCAN", "before_relaxation": {"source": "a calculated one from the Alexandria database", "space_group": "C2/m", "cell": {"a": 11.457, "b": 4.268, "c": 7.504, "beta": 127.85}, "sites": [["Sr", "4i", 0.4382, 0, 0.6965], ["Ru", "4i", 0.1907, 0, 0.0811], ["Ge", "4i", 0.1781, 0, 0.7376], ["C", "2a", 0, 0, 0]]}}, "values": {"formation_energy_eV_per_atom": -0.527, "energy_above_hull_meV_per_atom": 0, "cohesive_energy_eV_per_atom": 5.04, "band_gap_eV": 0.0, "states_at_fermi_level_per_eV_per_atom": 0.31, "unenhanced_sommerfeld_coefficient_mJ_per_K2_per_mol_of_atoms": 0.73, "density_g_per_cm3": 6.21, "volume_Å3_per_atom": 20.43, "magnetic_order": "none", "dimensions_of_bonding": 3, "is_polar": false, "nearest_neighbours_Å": {"Ru–C": 1.86, "Ru–Ge": 2.45, "Sr–C": 2.87}, "neighbours": {"Sr": "2 C at 2.87 Å, 5 Ge (1 at 3.15, 2 at 3.33 and 2 at 3.40 Å) and 6 Ru at 3.31 to 3.65 Å [1 more Ge at 3.78 Å]", "Ru": "1 C at 1.86 Å, 3 Ge (2 at 2.45 and 1 at 2.46 Å), 2 Ru at 3.13 Å and 6 Sr at 3.31 to 3.65 Å", "Ge": "3 Ru (2 at 2.45 and 1 at 2.46 Å) and 5 Sr (1 at 3.15, 2 at 3.33 and 2 at 3.40 Å) [1 more Sr at 3.78 Å]", "C": "2 Ru at 1.86 Å (180° apart) and 4 Sr at 2.87 Å [CRu₂Sr₄ octahedron, uneven bonds, angles 85 to 95°]"}, "shortest_distances_of_other_pairs_Å": {"Ge–Ge": 3.5, "Sr–Sr": 3.87}, "lowest_mixture_of_other_formulas": [{"formula": "SrRuGe", "space_group": "P4/nmm", "share_of_atoms": 0.714, "formation_energy_eV_per_atom": -0.529, "structure_is_from": "OQMD"}, {"formula": "SrC6", "space_group": "P6_3/mmc", "share_of_atoms": 0.167, "formation_energy_eV_per_atom": -0.081, "structure_is_from": "the Materials Project"}, {"formula": "SrRu2Ge2", "space_group": "I4/mmm", "share_of_atoms": 0.119, "formation_energy_eV_per_atom": -0.547, "structure_is_from": "the Materials Project"}], "energy_above_that_mixture_meV_per_atom": -71}, "notes_on_the_results": {"notes": ["The formation energy is relative to fcc Sr (ferromagnetic in r²SCAN, unlike the real metal; the moments lower it by about 8 meV per atom), hcp Ru, diamond Ge and graphite.", "The relaxed crystal is itself among the listed phases, one from Alexandria.", "No moments survive from a start with parallel spins."]}, "run_times": {"relaxation_and_ground_state": ["The learned potential PET-MAD, first guess at the structure, which DFT may not use (7 atoms): 9 s on 4 vCPUs (Intel Xeon).", "r²SCAN single point, 3 runs (7 atoms): from 14 s (72 k-points, spin-polarised) to 16 s (240 k-points, spin-polarised, light settings) on 4 vCPUs (AMD EPYC), summing to 44 s.", "r²SCAN single point (7 atoms, 672 k-points): 12 s on 16 vCPUs (AMD EPYC).", "r²SCAN relaxation (7 atoms, 288 k-points, 7 steps): 14 s on 16 vCPUs (AMD EPYC).", "r²SCAN single point with band energies (7 atoms, 360 k-points, bands at 418 k-points): 17 s on 16 vCPUs (AMD EPYC).", "Together these used 15 vCPU-minutes."]}}